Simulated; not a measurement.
{"formula": "CuScHfS4", "space_group": "Imma", "property": "point defect", "of": {"defect": "Sc on Hf's site"}, "method": {"name": "r²SCAN supercell at one k-point, searched from several starting structures in PBEsol, corrected for its size, and set against HSE06's band edges", "program": "VASP 6.6.1, with our DFT code for the band edges and the permittivity, and pydefect 0.10.1 for the correction"}, "notes": ["Charges from +1 to −1 were calculated, in a supercell of 56 atoms whose images lie 10.4 Å apart. There, at one mean-value k-point, away from Γ, VASP relaxed nine defect structures with PBEsol, and then, with r²SCAN, the best at each charge that the defect held. A relaxation stops, often at its first step in the second functional, once it is predicted to gain under 4 meV more in the first or 8 meV in the second, and that gain is counted. One that runs out of steps may have up to 50 meV left. The size correction (after Kumagai and Oba) uses a static permittivity of 18 to 27 by axis, from our DFT code's perturbation theory with r²SCAN. That functional gives this crystal a direct gap of only 0.18 eV, so the permittivity is a rough one, from a coarse k-mesh that avoids the points of high symmetry.", "Where Sc has a partly filled d or f shell, its levels are less sure, since r²SCAN misplaces such a shell.", "Only the nearest neighbours are listed, so longer bonds may be left out.", "The remaining notes are on the crystal's structure and ground state.", "r²SCAN puts Cu's and Ag's filled d levels too high, so such a compound's gap is typically 0.6 to 1.1 eV too narrow, and can close."], "caution": "Some of these results are doubtful; see the notes after them.", "values": {"host_band_gap_eV": 0.9, "stable_charges": [0, -1], "transition_levels": [{"charges": "0/-1", "above_valence_band_eV": 0.01, "below_conduction_band_eV": 0.89, "kind": "shallow acceptor"}], "formation_energy_with_fermi_level_at_valence_band_top_eV": {"0": 0.56, "-1": 0.57}, "formation_energy_with_fermi_level_in_mid_gap_eV": 0.12, "growth_for_these_energies": {"favours_the_defect": "most", "chemical_potentials_from_elements_at_0_K_eV": {"Sc": -5.06, "Hf": -5.04}, "in_equilibrium_with": ["solid CuScS₂ from the Materials Project", "solid Sc₂S₃ from the Materials Project", "solid Cu₂ScS₄ from our own calculations"]}, "opposite_growth": {"chemical_potentials_from_elements_at_0_K_eV": {"Sc": -3.44, "Hf": -2.68}, "in_equilibrium_with": ["elemental Cu", "solid HfS₂ from the Materials Project"], "adds_to_formation_energy_eV": 0.74}}, "structure": {"cell": {"a": 7.343, "b": 7.343, "c": 10.401}, "sites": [["Cu", "4e", 0, 0.25, 0.6202], ["Sc", "4a", 0, 0, 0], ["Hf", "4c", 0.25, 0.25, 0.25], ["S", "8h", 0, 0.0076, 0.2493], ["S", "8i", 0.2442, 0.25, 0.0066]], "relaxed_in": "r²SCAN", "starting_structure": "a calculated one from the Alexandria database"}, "ground_state": {"method": "r²SCAN", "program": "our DFT code", "energy_above_hull_meV_per_atom": 0, "magnetic_order": "none"}, "notes_on_the_results": {"notes": ["Aligned by the mean electrostatic potential, HSE06's valence-band top lies 0.51 eV below r²SCAN's, and its conduction-band bottom 0.19 eV above r²SCAN's, whose gap is 0.20 eV with the supercell's settings. These values leave out spin–orbit coupling, which hardly changes the ground state's gap. Unless it is said below, a deep level stays put while those edges move, so its depth changes by that edge's shift.", "The level (0/−1) is shallow: no deeper state of its hole was found by a search that began in PBEsol, and a hydrogen-like model with a calculated band mass of 0.47 free-electron masses binds it by roughly 0.014 eV.", "At a charge of −1, it has 6 S at 2.56 to 2.59 Å, where Hf had 6 S at 2.53 to 2.56 Å.", "With the Fermi level at the valence-band top, the formation energy is 1.65 eV at a charge of +1. By these runs that charge is never stable, and in a larger cell the defect may not keep it.", "With the Fermi level less than 0.33 eV below the conduction-band bottom its energy is below zero, so it would form until it had pushed the Fermi level back."], "on_the_method": {"known_error": "This sort of defect wasn't checked systematically, but donors' levels deeper than 0.1 eV were 0.4 eV from measured ones on average, and anion vacancies' 0.6 eV; formation energies were 0.5 eV off for Schottky and Frenkel pairs, nearly all in halides, and a like calculation of neutral oxygen vacancies was 0.8 eV off."}}, "run_times": {"this_property": ["Our DFT code, r²SCAN single point (14 atoms, 3×3×3 k-mesh): 8 s on 4 vCPUs (Intel Xeon).", "Our DFT code, HSE06 single point, 2 runs (14 atoms, 4×4×4 k-mesh): 56 to 70 s each on 16 vCPUs (Intel Xeon).", "Our DFT code, HSE06 single point with band energies (14 atoms, 4×4×4 k-mesh, bands at 4 k-points): 2.4 min on 16 vCPUs (Intel Xeon).", "Our DFT code, r²SCAN single point with band energies (14 atoms, 4×4×4 k-mesh, bands at 4 k-points): 14 s on 4 vCPUs (Intel Xeon).", "Our DFT code, r²SCAN DFPT permittivity and Born charges with their ground state (14 atoms, 3×3×3 k-mesh): 2.5 min on 16 vCPUs (Intel Xeon).", "Our DFT code, r²SCAN DFPT Γ-point phonons with their ground state (14 atoms, 3×3×3 k-mesh): 11 min on 16 vCPUs (Intel Xeon).", "pydefect, finite-size charge corrections, 8 runs: 1 to 2 s each on 4 vCPUs (AMD EPYC), summing to 14 s.", "Its runs, timed or not, include those on the perfect crystal, and any on an element, but not those behind its hull of competing phases."]}}